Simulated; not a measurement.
{"film": "amorphous InGaZnO₄ of low density (5.24 g/cm³)", "defect": "one added O", "series": "Added O atoms in amorphous InGaZnO₄ of low density (5.24 g/cm³), from site to site", "method": "Plane-wave PAW DFT in our DFT code, at the one k-point (¼, ¼, ¼) and at the film's own fixed lattice. r²SCAN found the structures, with the middle of a smooth cutoff at 330 eV in the searches and then at 540 eV. HSE06, DD-PBE0 and HISS are single points at those structures, at 510 eV. DD-PBE0 has 1/ε∞ = 0.307 of exact exchange, by the film's calculated ε∞, and HISS is a double range-separated hybrid. An even number of electrons was relaxed without spin, and then tested for a lower magnetic state in r²SCAN, but in the hybrids only at a peroxide's saddles with a narrow gap. \"HSE06, relaxed\" is no single point, but has each structure converged again in HSE06. At each charge DFT relaxed starting structures about the site. Where a first round of those gave a form of the wanted sort, with an even number of electrons, a learned potential proposed more. The lowest form of that sort was taken, which needn't be the lowest in the cell. Where hops were searched, it then settled, step by step, into any lower minimum that it reaches with its charge kept, either over less than 0.2 eV or, if that minimum is no hop away, by a way no higher than its lowest hop. The film wasn't annealed about it. At −2 the added O is an oxide ion like the rest, and is taken to be the one that is left over when all O are matched to the perfect film's sites by the least movement. At 0 two O are bonded, as a peroxide. The first starts lay within about 3.5 Å of the chosen O, and were followed wherever they relaxed to. The charge −1, which has one hole within 4.2 Å of the added O, was searched from their forms. A single hole counts as trapped if two atoms have at least 0.45 of its spin in r²SCAN, by Hirshfeld's moments. r²SCAN tends to spread a hole, and to distort the film too little about it. It may find none where a hybrid would, and the hybrids' single points may bind one too weakly. That, or a missed form, would make the correlation energy U too low. So a hole was also relaxed in HSE06 directly, with the metals pushed back from one O near the defect, and the spin set there. It began from r²SCAN's lowest minimum, or from the form with no hole, and r²SCAN's starts may include its result. In \"HSE06, relaxed\", levels and comparisons between sites take the lower of the two forms, unless that hole went over 4.2 Å away. Where it's over 0.1 eV the lower, those comparisons leave out the other methods' values that involve this charge, as a film's means always do. They leave out those values in every method where HSE06's hole didn't stay at the defect, and r²SCAN's lies over 0.2 eV above one that spread or went elsewhere. A formation energy has the Fermi level at the same method's conduction edge, counts O from ½O₂ at rest, and has Kumagai and Oba's correction for a charge's images. A level (q/q′) is the Fermi level at which those charges' lowest forms tie. Unless they say otherwise, levels are counted from the same method's conduction edge in the perfect cell, with its atoms at rest, so a positive one is in the band. The valence edge is that cell's highest filled level, and a level under it means that the holes would rather be in the band. Two charges' forms may lie at different places, and what is calculated from both then includes the energy of that move. The edges are from a 2×2×2 mesh through Γ. Electrons that spread over more than a quarter of the atoms are the band's, and give no value. Atoms' charges and spins, lengths and harmonic wavenumbers are r²SCAN's, the last with all but the defect's own atoms held. A free energy adds the ideal gases, those atoms' modes and an O₂'s spin states, less the chosen O's three modes for each O of the film that those atoms include or replace, and no other change in the film's vibrations or edges. To see whether the glass itself had relaxed, each of r²SCAN's forms was undone and relaxed, which can miss a gain. A form one hop away wasn't, and may include one. It's the end of a hop that was recorded, and others may end lower. In, Ga and Zn count as bonded to O, F or N within 2.65, 2.35 and 2.5 Å, and to Cl within 0.35 more. Two anions are bonded within 2.1 Å, or 2.3 with Cl. A metal's count of O leaves out an added O₂. Its bond to O is broken or made if it passes that length by 0.15 Å on both sides. Coordinates are in Å from the middle of the defect's anions, or from the O that has most of a lone hole, as are a form's distances to the chosen site and to other forms. The film's change leaves out any atom that is added or taken out, with its bonds.", "film's_making": "The film is modelled by 8 cubic, periodic and stoichiometric cells of 168 atoms, with no surface and no hydrogen of their own. A learned potential cooled each from a melt, at 10 K/ps from 1,900 to 700 K, in a swollen box that it then released, which left it less dense, with wider voids. r²SCAN relaxed the cells to zero pressure, though a cube keeps a shear stress of about 1 GPa, and aged them: it put a vacancy (neutral, and +2) or a proton at each O, or a hydride beside each metal atom, relaxed, undid that and relaxed again, and kept any form that was over 0.04 eV lower with no O–O or metal–metal bond. A wider search can still find lower ones. A sputtered or ALD film isn't made so, and its structure may differ.", "known_errors": "At 30 sites of ten such defects in three compositions, r²SCAN's search was repeated with up to twice the starts and other random shakes. Of their 55 forms, 51 kept their energy within 0.05 eV. The other four differed by 0.3 to 0.5 eV (20 to 35% of r²SCAN's mean gap), two each way, so a search can miss a lower form. In cells four times as large, relaxed again in r²SCAN at the lower cutoff and with no new search, 55 formation energies moved by 0.13 eV, and 39 levels by 0.12 (root mean squares; both about 9% of that gap). Those of charged added O, of two holes and of two trapped electrons moved by up to 0.5. At the same structures, 16 r²SCAN levels differed in VASP by 0.04 eV, and 47 formation energies by 0.08 (root mean squares; 3 and 6% of that gap). From each method's conduction edge, 27 two-electron levels of added O, and of N, F or Cl in an O's place, lay on average 0.60 eV higher in r²SCAN than in the RPA with G₀W₀'s edge, and 0.42 higher in HSE06 (20 and 14% of G₀W₀'s gap). DD-PBE0's and HISS's differed from the RPA's by 2 and 4% of it (root mean squares).", "lab_check": "No energy or level of this defect in an amorphous film was compared with a measurement, so those and their trends with composition are unchecked. We found no sound measured energy of a peroxide of In, Ga or Zn. In crystals, the enthalpies of making Li₂O₂, SrO₂ and BaO₂ from their metals' oxides and O₂ were compared with measured ones, at 298 K and with r²SCAN's harmonic modes. HSE06's were too high by 0.29 eV for each added O (a root mean square; 49% of their size), which misses our bar of 0.2 eV, DD-PBE0's by 49%, HISS's by 41% and r²SCAN's by 27%. HSE06's changes between metals were off by 17% of the measured changes, within our bar of 50%. HSE06's gap of amorphous InGaZnO₄ is 21% under measured ones, and DD-PBE0's and HISS's are 8 to 9% over.", "cell": {"atoms": "In24 Ga24 Zn24 O96", "side_Å": 13.11, "film's_density_g/cm³": 5.24}, "site": "cell 2, site 87, an O that was chosen at random, apart from its cell's others", "cell's_gap_eV": {"r²SCAN": 1.27, "HSE06": 2.42, "DD-PBE0": 3.67, "HISS": 3.29, "HSE06, relaxed": 2.49}, "calculated_static_permittivity_in_the_correction": 10.0, "charges": [{"charge": "0", "starting_structures": "45", "it_is": "a peroxide ion", "bonds": ["O–O at 1.492 Å"], "its_anions": [{"atom": "O", "its_metals_(and_how_many_O_each_has)": "Ga at 1.93 Å (5 O), In at 2.28 Å (6 O)", "Bader_charge_e": -0.73}, {"atom": "O", "its_metals_(and_how_many_O_each_has)": "Zn at 1.96 Å (4 O), In at 2.22 Å (6 O)", "Bader_charge_e": -0.67}], "from_the_chosen_site_Å": 2.45, "film's_change": {"furthest_move": "O by 1.14 Å", "move_over_0.5_Å": "2 O and 1 Zn", "bonds_broken": "2 Zn–O", "bonds_made": "2 Zn–O"}, "atoms_within_3.5_Å_xyz": "O 0.31 0.15 -0.66; O -0.31 -0.15 0.66; Zn -1.75 -1.30 0.00; Ga 1.63 1.46 -0.15; In -1.21 1.55 -1.60; In -0.72 1.73 1.78; O -0.17 2.70 -0.09; O -2.75 0.34 -0.63; O 1.64 1.72 1.69; O -1.03 -2.35 -1.46; O 3.06 0.15 0.28; O 1.47 -2.73 0.68; Zn -0.39 -1.27 -2.98; O 1.41 -0.51 -2.93; Ga 2.86 -1.67 0.31; O -1.87 0.42 2.88", "its_own_atoms'_wavenumbers_cm⁻¹": [844, 535, 466, 362, 300, 241], "formation_energy_eV": {"r²SCAN": 0.87, "HSE06": 1.1, "DD-PBE0": 1.12, "HISS": 1.11, "HSE06, relaxed": 1.1}, "to_add_for_a_free_energy_eV": {"against": "0.2 bar of O₂"}}, {"charge": "−1", "starting_structures": "9, of which 7 trapped their charge on other atoms", "its_anions": [{"atom": "O", "its_metals_(and_how_many_O_each_has)": "Ga at 1.84 Å (4 O), Ga at 1.87 Å (4 O), Ga at 1.93 Å (5 O)", "Bader_charge_e": -1.24, "spin": 0.17}], "atoms_with_at_least_0.1_of_the_hole's_spin": [{"atom": "O", "its_metals_(and_how_many_O_each_has)": "Ga at 1.87 Å (5 O), Ga at 1.96 Å (5 O)", "Bader_charge_e": -0.9, "spin": 0.66, "is_the_defect's_own_atom": false}, {"atom": "O", "its_metals_(and_how_many_O_each_has)": "Ga at 1.84 Å (4 O), Ga at 1.87 Å (4 O), Ga at 1.93 Å (5 O)", "Bader_charge_e": -1.24, "spin": 0.17, "from_the_first_Å": 2.24, "is_the_defect's_own_atom": true}, {"atom": "O", "its_metals_(and_how_many_O_each_has)": "Ga at 1.91 Å (4 O), Ga at 2.03 Å (5 O), Zn at 2.09 Å (5 O), In at 2.28 Å (6 O)", "Bader_charge_e": -1.27, "spin": 0.11, "from_the_first_Å": 2.57, "is_the_defect's_own_atom": false}], "from_the_chosen_site_Å": 6.01, "film's_change": {"furthest_move": "Zn by 1.26 Å", "move_over_0.5_Å": "1 Zn, 1 O and 1 Ga", "bonds_broken": "1 In–O, 2 Ga–O and 2 Zn–O", "bonds_made": "2 Zn–O"}, "atoms_within_3.5_Å_xyz": "O 0.00 0.00 0.00; Ga 1.62 0.57 0.64; Ga -0.12 -1.39 -1.24; Ga -1.65 0.93 0.35; O -1.37 0.79 -1.59; O -1.54 0.24 2.12; O 2.63 -0.18 -0.68; O -1.85 -1.90 -0.85; O 1.73 -0.40 2.16; In -0.11 -1.09 2.89; O 1.97 2.37 0.56; O 0.91 -2.88 -0.87; O 0.39 -1.04 -2.98; O -0.45 -2.80 1.71; O -1.71 2.77 0.68; Ga -0.43 2.06 -2.58", "formation_energy_eV": {"r²SCAN": 0.37, "HSE06": 0.56, "DD-PBE0": 0.04, "HISS": 0.13, "HSE06, relaxed": 0.51}, "of_which_the_images'_correction_in_r²SCAN_eV": 0.11, "the_hole_as_it_relaxed_in_HSE06_directly,_with_that_method's_lengths_and_spins": {"its_anions": [{"atom": "O", "its_metals_(and_how_many_O_each_has)": "Ga at 1.83 Å (4 O), Ga at 1.87 Å (4 O), Ga at 1.93 Å (5 O)", "spin": 0.16}], "atoms_with_at_least_0.1_of_the_hole's_spin": [{"atom": "O", "its_metals_(and_how_many_O_each_has)": "Ga at 1.88 Å (5 O), Ga at 1.98 Å (5 O)", "spin": 0.73, "is_the_defect's_own_atom": false}, {"atom": "O", "its_metals_(and_how_many_O_each_has)": "Ga at 1.83 Å (4 O), Ga at 1.87 Å (4 O), Ga at 1.93 Å (5 O)", "spin": 0.16, "from_the_first_Å": 2.2, "is_the_defect's_own_atom": true}], "from_the_chosen_site_Å": 5.98, "from_the_other_charges'_forms_Å": {"0": 5.9, "−2": 0.6}, "film's_change": {"furthest_move": "Zn by 1.26 Å", "move_over_0.5_Å": "1 Zn, 1 O and 1 Ga", "bonds_broken": "1 In–O, 2 Ga–O and 2 Zn–O", "bonds_made": "2 Zn–O"}, "formation_energy_eV": {"HSE06, relaxed": 0.51}}}, {"charge": "−2", "starting_structures": "39", "it_is": "an oxide ion", "its_anions": [{"atom": "O", "its_metals_(and_how_many_O_each_has)": "Ga at 1.83 Å (4 O), Ga at 1.93 Å (5 O), Ga at 2.00 Å (5 O), In at 2.33 Å (5 O)", "Bader_charge_e": -1.33}], "from_the_chosen_site_Å": 6.32, "film's_change": {"furthest_move": "Zn by 1.42 Å", "move_over_0.5_Å": "1 Zn, 2 O and 1 Ga", "bonds_broken": "2 In–O, 1 Ga–O and 2 Zn–O", "bonds_made": "2 Zn–O"}, "atoms_within_3.5_Å_xyz": "O 0.00 0.00 0.00; Ga 1.61 0.84 0.23; Ga -0.23 -0.88 -1.70; Ga -1.62 1.16 -0.14; In -0.10 -0.69 2.23; O -1.11 0.89 -1.96; O -1.67 0.65 1.74; O 1.91 -0.09 1.76; O 2.50 0.14 -1.20; O -1.92 -1.61 -1.32; O -0.55 -2.53 1.27; O 0.80 -2.49 -1.36; O 1.92 2.64 0.08; Zn 1.21 -3.06 0.45; O -1.74 3.03 0.16", "its_own_atoms'_wavenumbers_cm⁻¹": [669, 510, 404], "formation_energy_eV": {"r²SCAN": -0.52, "HSE06": -0.64, "DD-PBE0": -1.65, "HISS": -1.41, "HSE06, relaxed": -0.73}, "of_which_the_images'_correction_in_r²SCAN_eV": 0.49, "to_add_for_a_free_energy_eV": {"against": "0.2 bar of O₂", "100 °C": 0.41}}], "between_the_charges'_forms_in_r²SCAN_Å": {"0 and −1": 6.0, "0 and −2": 6.4, "−1 and −2": 0.6}, "levels_from_the_conduction_edge_eV": {"(0/−2)": {"r²SCAN": -0.7, "HSE06": -0.87, "DD-PBE0": -1.39, "HISS": -1.26, "HSE06, relaxed": -0.92}, "(0/−1)": {"r²SCAN": -0.5, "HSE06": -0.55, "DD-PBE0": -1.08, "HISS": -0.98, "HSE06, relaxed": -0.59}, "(−1/−2)": {"r²SCAN": -0.89, "HSE06": -1.2, "DD-PBE0": -1.69, "HISS": -1.54, "HSE06, relaxed": -1.25}}, "those_levels_over_the_valence_edge_eV": {"(0/−2)": {"r²SCAN": 0.57, "HSE06": 1.54, "DD-PBE0": 2.28, "HISS": 2.02, "HSE06, relaxed": 1.57}, "(0/−1)": {"r²SCAN": 0.77, "HSE06": 1.87, "DD-PBE0": 2.59, "HISS": 2.31, "HSE06, relaxed": 1.9}, "(−1/−2)": {"r²SCAN": 0.38, "HSE06": 1.21, "DD-PBE0": 1.97, "HISS": 1.74, "HSE06, relaxed": 1.24}}, "correlation_energy_U,_the_second_electron's_level_less_the_first's_eV": {"r²SCAN": -0.39, "HSE06": -0.66, "DD-PBE0": -0.62, "HISS": -0.57, "HSE06, relaxed": -0.66}, "stablest_of_these_charges_at_the_conduction_edge,_before_any_hop": {"r²SCAN": "−2", "HSE06": "−2", "DD-PBE0": "−2", "HISS": "−2", "HSE06, relaxed": "−2"}, "those_methods_agree_on_it": true, "notes": ["At charge −1, r²SCAN's search also reached a form that is 0.12 eV lower, but isn't counted, as it traps its charge on other atoms."], "note_on_the_runs": "A run of rough relaxations has up to four, with the time of all and the steps of the longest.", "run_times": ["rough r²SCAN relaxations of a search, in our DFT code, 35 runs (168 to 169 atoms): 141 to 2,035 s each on 4 vCPUs (AMD EPYC, Intel Xeon).", "relaxations with a learned potential, and not DFT, 2 runs (169 atoms): 6 to 9 s each on one shared H100.", "r²SCAN relaxation and single point, in our DFT code, 4 runs (168 to 169 atoms): 155 to 1,124 s each on 8 vCPUs (AMD EPYC, Intel Xeon).", "single points in HSE06, DD-PBE0, HISS, with the search for lower states, in our DFT code, 3 runs (169 atoms): 41 to 96 s each on one H100.", "HSE06 relaxation and single point, in our DFT code, 4 runs (169 atoms): 23 to 58 s each on one H100.", "r²SCAN force constants by finite differences, in our DFT code, 3 runs (168 to 169 atoms): 245 to 817 s each on 8 vCPUs (AMD EPYC, Intel Xeon).", "the molecule O₂ in each method, in our DFT code (2 atoms): 46 s on one H200.", "rough r²SCAN relaxations of a search, in our DFT code (168 atoms): 63 s on 8 vCPUs (AMD EPYC).", "single points in HSE06, DD-PBE0, HISS, with the search for lower states, in our DFT code (168 atoms): 43 s on one H200.", "HSE06 relaxation and single point, in our DFT code (168 atoms): 28 s on one H200.", "single points in r²SCAN, HSE06, DD-PBE0, HISS, with the search for lower states, in our DFT code (168 atoms): 124 s on one H200.", "single points in HSE06, with the search for lower states, in our DFT code (168 atoms): 39 s on one H200."]}